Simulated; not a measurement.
{"formula": "Sr2InNpO6", "space_group": "P2_1/c", "property": "Mössbauer parameters", "of": {"nucleus": "237Np"}, "method": {"name": "r²SCAN", "program": "dft", "known_error": "In our tests its isomer shifts missed 6 measured ones by 6 mm/s on average, of a range of 92."}, "notes": ["The parameters are for atoms at rest. They are calculated with harder PAW data than usual. Velocities are for the γ ray of 59.54 keV. They are calculated without the U, on the structure and in the magnetic order that r²SCAN+U gave. The coupling is eQVzz, for the ground level's tabulated quadrupole moment Q of +3886 mb (Stone, IAEA, INDC(NDS)-0833, 2021).", "The isomer shift is against NpAl₂, from the density at the nucleus by a straight line that is fitted to the measured shifts of 6 sites. So few sites, of which only one is in a metal, make the known error itself unsure. The one of Np(VI) was missed by 16 mm/s when it was left out of the fit. We haven't compared this nucleus's calculated couplings with measured ones.", "Spin–orbit coupling is left out, which can move the gradients at and beside In and Np. In our tests it moved some heavy elements' by next to nothing, and Bi's in Bi₂Se₃ by over half.", "The gradients are those of the magnetic state, whose order, uneven filling of the orbitals or slight distortion can give a site a gradient or an asymmetry that the structure's symmetry forbids.", "The remaining notes are on the crystal's structure and ground state.", "The ground state's moments on neptunium are the spins alone, without the orbital moments that spin–orbit coupling brings. The real moments on neptunium, and their order, may be quite different, or they may vanish.", "With spin–orbit coupling a gap in r²SCAN+U is usually too narrow, so it needn't be nearer the real one than the gap without.", "r²SCAN+U can choose the wrong magnetic order, or give one to a crystal that really has none."], "caution": "The crystal's structure or ground state is in some doubt; see the notes after the results.", "structure": {"cell": {"a": 5.896, "b": 5.959, "c": 10.191, "beta": 125.24}, "sites": [["Sr", "4e", 0.2383, 0.0403, 0.7484], ["In", "2a", 0, 0, 0], ["Np", "2d", 0.5, 0, 0.5], ["O", "4e", 0.1618, 0.2066, 0.4548], ["O", "4e", 0.2445, 0.712, 0.4517], ["O", "4e", 0.344, 0.0292, 0.2539]], "relaxed_in": "r²SCAN+U (U = 1 eV on Np)", "starting_structure": "a calculated one from the Alexandria database"}, "values": {"sites": {"Np": {"isomer_shift_mm_per_s": -39, "quadrupole_coupling_mm_per_s": null}}}, "ground_state": {"method": "r²SCAN+U", "program": "dft", "energy_above_hull_meV_per_atom": 10, "magnetic_order": "antiferromagnetic", "kind_of_order_is_decided_in_this_method": false}, "notes_on_the_results": {"notes": ["At Np the calculation gives a quadrupole coupling eQVzz of −17.39 mm/s, from Vzz = −8.89 at 50° to its shortest bond (to O) and η = 0.87, with Vzz in 10²¹ V/m².", "No quadrupole coupling is given as a value, since the f shell may be partly filled, and this calculation can't be relied on for which of its orbitals are filled.", "No hyperfine field is given, since at Np it usually comes mostly from the 5f electrons' orbital moment, which needs spin–orbit coupling.", "The remaining notes are on the crystal's structure and ground state.", "The magnetic order is undecided, since the lowest states are too close to rank with confidence.", "The gap depends on the order: in r²SCAN+U and on the same k-points, another state, with a net moment of 2.0 μB per formula unit, has a gap that is 0.23 eV narrower.", "The electrons with a U may settle in several states, and this is the lowest that a search found in this cell.", "The ground state's band edges weren't searched for again with spin–orbit coupling, so its gap with that may be too wide."]}, "run_times": {"this_property": ["r²SCAN single point, 2 runs (40 atoms, spin-polarised): 30 s (16 k-points) and 3.2 min (80 k-points) on 16 vCPUs.", "r²SCAN single point with electric field gradients (40 atoms, 80 k-points, spin-polarised, 800 eV cutoff): 6.6 min on 16 vCPUs (Intel Xeon).", "Together these used 2.7 vCPU-hours."]}}